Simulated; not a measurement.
{"formula": "YPd5Au2", "space_group": "Pbam", "property": "Mössbauer parameters", "of": {"nucleus": "197Au"}, "method": {"name": "r²SCAN", "program": "dft", "known_error": "Those of linear gold(I) were 11 to 38% too small, and those of square-planar gold(III) up to 1.9 mm/s off, most of all where the measured one is near zero."}, "notes": ["Spin–orbit coupling is left out, which can move the gradients at and beside Au. In our tests it moved some heavy elements' by next to nothing, and Bi's in Bi₂Se₃ by over half."], "values": {"sites": {"Au": {"isomer_shift_mm_per_s": null, "quadrupole_splitting_mm_per_s": -0.93, "Vzz_1e21_V_per_m2": -8.55, "asymmetry": 0.36, "Vzz_axis": "at 46° to its shortest bond (to Pd)"}}}, "structure": {"cell": {"a": 5.674, "b": 11.364, "c": 4.141}, "sites": [["Y", "2a", 0, 0, 0], ["Pd", "2c", 0, 0.5, 0], ["Pd", "4g", 0.0207, 0.2498, 0], ["Pd", "4h", 0.2397, 0.8752, 0.5], ["Au", "4h", 0.2283, 0.6301, 0.5]], "relaxed_in": "r²SCAN", "starting_structure": "a calculated one from the Alexandria database"}, "ground_state": {"method": "r²SCAN", "program": "dft", "energy_above_hull_meV_per_atom": 7, "magnetic_order": "none"}, "notes_on_the_results": {"notes": ["The parameters are for atoms at rest. Velocities are for the γ ray of 77.3 keV. The splitting has the sign of eQVzz, for the ground level's tabulated quadrupole moment Q of +547 mb (Stone, IAEA, INDC(NDS)-0833, 2021).", "At Au the isomer shift comes out as +2.17 mm/s.", "By Löwdin's projections in the DFT code, Au's d orbitals hold 9.68 electrons, and dxy + dx²−y² − (dxz + dyz)/2 − dz² is −0.02, with z along the axis of Vzz. These counts move charge from anions to cations, so they compare only between sites with like neighbours, and to about 0.03 electron. A positive imbalance makes Vzz more positive, but uneven p orbitals, which aren't counted, often outweigh it.", "The isomer shift is against a source in Pt, from the density at the nucleus by a straight line that is fitted to the measured shifts of 12 sites. It misses those by nearly a fifth of their range, so the shift isn't given as a value."]}, "run_times": {"this_property": ["r²SCAN single point with electric field gradients (16 atoms, 704 k-points): 3.7 min on 4 vCPUs (Intel Xeon).", "r²SCAN single point with electric field gradients on a coarser k-mesh as a check (16 atoms, 324 k-points): 2.1 min on 4 vCPUs (Intel Xeon).", "r²SCAN single point (16 atoms, 324 k-points): 35 s on 16 vCPUs (Intel Xeon).", "Together these used 33 vCPU-minutes."]}}